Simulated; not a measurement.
{"formula": "NbRhZn2", "space_group": "F-43m", "property": "relaxed structure and formation energy", "method": {"name": "r²SCAN", "program": "dft", "known_error": "On alloys and other crystals with few anions or none in our tests, it missed measured formation enthalpies by 0.05 eV per atom and volumes by 1.5% on average. Its competing phases and elements may have used any of our builds. Put on one zero, their energies agreed within 0.13 meV per atom in nine of ten, but about one magnetic run in fifty ended in another state."}, "notes": ["A learned potential took the relaxation's first steps, and DFT finished it. No distortion of lower symmetry was looked for, except any that an order of spins or orbitals brings, so the crystal may be unstable against one.", "The hull is built from a list of measured and predicted phases of these elements, in the same method. Most of those were relaxed by a learned potential and then loosely by DFT, which in a few left the potential's cell as it was.", "In our tests the cohesive energies of 22 transition metals missed by 0.4 eV per atom on average, and a compound carries its elements' errors in proportion.", "A label such as Zn1 counts that element's sites, in the structure's order.", "The formation energy is relative to bcc Nb, fcc Rh and hcp Zn.", "Our list of phases has no other structure of this formula, so none was compared."], "caution": "Some of these results are doubtful; see the notes after them.", "values": {"formation_energy_eV_per_atom": -0.328, "energy_above_hull_meV_per_atom": 85, "cohesive_energy_eV_per_atom": 4.03, "band_gap_eV": 0.0, "states_at_fermi_level_per_eV_per_atom": 0.07, "unenhanced_sommerfeld_coefficient_mJ_per_K2_per_mol_of_atoms": 0.16, "density_g_per_cm3": 9.25, "volume_Å3_per_atom": 14.66, "magnetic_order": "none", "dimensions_of_bonding": 3, "is_polar": false, "nearest_neighbours_Å": {"Nb–Rh": 2.67, "Nb–Zn": 2.67, "Rh–Zn": 2.67}, "neighbours": {"Nb": "4 Rh at 2.67 Å and 10 Zn (4 at 2.67 and 6 at 3.08 Å)", "Rh": "10 Zn (4 at 2.67 and 6 at 3.08 Å) and 4 Nb at 2.67 Å", "Zn1": "4 Rh at 2.67 Å, 4 Zn at 2.67 Å and 6 Nb at 3.08 Å", "Zn2": "4 Nb at 2.67 Å, 4 Zn at 2.67 Å and 6 Rh at 3.08 Å"}, "lowest_mixture_of_other_formulas": [{"formula": "NbZn2", "space_group": "P6_3/mmc", "share_of_atoms": 0.5, "formation_energy_eV_per_atom": -0.232, "structure_is_from": "the Materials Project"}, {"formula": "NbRh4Zn3", "space_group": "P4/mmm", "share_of_atoms": 0.333, "formation_energy_eV_per_atom": -0.595, "structure_is_from": "Alexandria"}, {"formula": "NbRh2Zn", "space_group": "I4/mmm", "share_of_atoms": 0.167, "formation_energy_eV_per_atom": -0.595, "structure_is_from": "OQMD"}], "energy_above_that_mixture_meV_per_atom": 85}, "structure": {"cell": {"a": 6.167}, "sites": [["Nb", "4a", 0, 0, 0], ["Rh", "4c", 0.25, 0.25, 0.25], ["Zn", "4b", 0.5, 0.5, 0.5], ["Zn", "4d", 0.75, 0.75, 0.75]], "relaxed_in": "r²SCAN", "before_relaxation": {"source": "a calculated one from the Open Quantum Materials Database", "space_group": "F-43m", "cell": {"a": 6.221}, "sites": [["Nb", "4a", 0, 0, 0], ["Rh", "4c", 0.25, 0.25, 0.25], ["Zn", "4b", 0.5, 0.5, 0.5], ["Zn", "4d", 0.75, 0.75, 0.75]]}}, "notes_on_the_results": {"notes": ["The states at the Fermi level are averaged over about 0.1 eV. Its bands overlap so little that this average may be what gives it most of them, so they and the Sommerfeld coefficient are only rough.", "No lower state came from starting with parallel spins.", "Any gap is under 0.05 eV, as the valence and conduction bands touch or nearly do.", "Its bands, in r²SCAN, touch or overlap only slightly, and that functional can close a real gap."]}, "run_times": {"relaxation_and_ground_state": ["The learned potential PET-MAD, first guess at the structure, which DFT may not use (4 atoms): 12 s on 4 vCPUs (AMD EPYC).", "r²SCAN single point, 4 runs (4 atoms): from 5 s (8×8×8 k-mesh, spin-polarised, light settings) to 7 s (6×6×6 k-mesh, spin-polarised) on 4 vCPUs (Intel Xeon), summing to 23 s.", "r²SCAN relaxation, 2 runs (4 atoms): 8 s (9×9×9 k-mesh, 5 steps) and 16 s (15×15×15 k-mesh, 3 steps) on 4 vCPUs (Intel Xeon).", "r²SCAN single point with band energies, 4 runs (4 atoms, 9×9×9 k-mesh): from 5 s (bands at 13 k-points) to 19 s (bands at 378 k-points) on 4 vCPUs (Intel Xeon), summing to 40 s.", "Together these used 6.6 vCPU-minutes."]}}